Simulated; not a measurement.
{"formula": "RhPd3Sb2", "space_group": "Ibam", "property": "Bader charges", "method": {"name": "r²SCAN, with Bader's analysis of the density", "program": "our DFT code", "known_error": "In our tests on over 100 crystals, our DFT code's and VASP's mean charges of an element differed by 0.01 e in the median, and by about 0.3 e at most, in perchlorates, where our DFT code's match a calculation with all the electrons."}, "notes": ["Sites are numbered by element in the order of the structure's list, and are given only where an element's atoms differ by 0.05 e or more.", "A Bader charge is not an oxidation state: in a salt it's usually smaller, and in an alloy it also counts how the atoms share the space.", "Our own script averages the atoms' charges, and gives any maximum of the density on a bond between two like atoms of a non-metal or metalloid to those atoms.", "Electrons between the atoms, as in an electride, count as an atom's unless the density has a maximum there.", "The values leave out spin–orbit coupling."], "values": {"mean_charges_e": {"Rh": -0.35, "Pd": -0.24, "Sb": 0.53}, "charges_of_unlike_sites_e": {"Pd1": -0.27, "Pd2": -0.22}, "mean_basin_volumes_Å3": {"Rh": 15.9, "Pd": 17.6, "Sb": 18.9}}, "structure": {"cell": {"a": 5.715, "b": 12.992, "c": 5.74}, "sites": [["Rh", "4a", 0, 0, 0.25], ["Pd", "4b", 0.5, 0, 0.25], ["Pd", "8j", 0.2421, 0.3342, 0], ["Sb", "8j", 0.237, 0.1331, 0]], "relaxed_in": "r²SCAN", "starting_structure": "a calculated one from the Alexandria database"}, "ground_state": {"method": "r²SCAN", "program": "our DFT code", "energy_above_hull_meV_per_atom": 38, "magnetic_order": "none"}, "run_times": {"this_property": ["Our DFT code, r²SCAN single point with Bader charges (12 atoms, 432 k-points): 12 s on 16 vCPUs (AMD EPYC)."]}}